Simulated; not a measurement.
{"formula": "BaY2S4", "space_group": "Pnma", "property": "lattice thermal conductivity", "of": {"temperature_K": 600}, "method": {"name": "the phonons' Boltzmann equation with three-phonon, four-phonon and isotope scattering, and wave-like tunnelling between branches, on forces from r²SCAN+rVV10", "program": "The DFT code, phono3py 4.13 and FourPhonon 1.3, with our own scripts for the force constants", "known_error": "In our test of r²SCAN near 300 K on 44 crystals that are bonded in three dimensions, it lay typically 13% above single crystals' measured values and 50% above polycrystals', and one in ten was off by a factor of 2."}, "notes": ["The crystal is taken as perfectly ordered, and any mixing of its elements on one kind of site, as in a solid solution, would usually lower the conductivity, and greatly if their masses differ widely.", "The conductivity is a mean over directions, for the perfect lattice as it is at 0 K, whether or not that survives to this temperature.", "The force constants were fitted to the forces in 50 randomly displaced supercells, with Born charges found by perturbation theory with r²SCAN.", "The strongest bonds set the cubic forces' share, which says little of a loosely held atom.", "The carriers' medians are weighted by the heat that each mode carries, and that of the free path needn't be the product of the other two. These medians follow whichever modes still carry the heat, so more scattering can raise them.", "Branches are counted from the lowest at each wavevector.", "The phonons' mesh has 195 wavevectors, and a listed mode's share of the heat is that of all its equivalent wavevectors together. The modes nearest Γ also stand for the longer waves that the mesh misses, so their shares, and those of the lowest frequencies, depend on the mesh.", "Tunnelling between branches is in the conductivity, and is left out of the shares of the heat and of the medians.", "The grains' walls are taken to scatter every phonon. The values by axis within one grain have the bulk crystal's tunnelling.", "An element's sites are numbered in the order in which the structure lists them.", "Wavevectors q are in the reciprocal axes of the conventional cell.", "The remaining notes are on the crystal's structure and ground state.", "The gap in r²SCAN+rVV10 is typically 20 to 30% too narrow, by our tests."], "structure": {"cell": {"a": 12.217, "b": 4.031, "c": 14.492}, "sites": [["Ba", "4c", 0.2424, 0.25, 0.1618], ["Y", "4c", 0.0678, 0.25, 0.3916], ["Y", "4c", 0.0788, 0.25, 0.8984], ["S", "4c", 0.0818, 0.25, 0.5774], ["S", "4c", 0.2925, 0.25, 0.8358], ["S", "4c", 0.3748, 0.25, 0.5234], ["S", "4c", 0.478, 0.25, 0.283]], "relaxed_in": "r²SCAN+rVV10", "starting_structure": "a calculated one from the Materials Project"}, "values": {"conductivity_W_per_m_K": 1.8, "conductivity_by_axis_W_per_m_K": {"a": 1.4, "b": 2.6, "c": 1.4}, "isotopically_pure_conductivity_W_per_m_K": 1.8, "conductivity_in_100_nm_grains_W_per_m_K": 1.4, "conductivity_by_axis_within_one_100_nm_grain_W_per_m_K": {"a": 1.1, "b": 2.1, "c": 1.1}, "frequency_below_which_heat_is_carried_in_100_nm_grains_cm-1": {"50%": 56, "90%": 132}, "percent_of_heat_by_the_lowest_three_branches_in_100_nm_grains": 44, "lattice_thermal_diffusivity_mm2_per_s": 1.1, "isochoric_heat_capacity_MJ_per_m3_K": 1.59, "heat_carriers": {"median_free_path_nm": 20, "median_speed_km_per_s": 2.5, "median_lifetime_ps": 7.1, "percent_of_heat_capacity_that_carries_half_the_heat": 0.8}, "frequency_below_which_heat_is_carried_cm-1": {"50%": 48, "90%": 125}, "percent_of_heat_by_frequency_cm-1": {"0 to 40": 38, "40 to 60": 26, "60 to 80": 10, "80 to 100": 6, "100 to 120": 9, "120 to 140": 5, "140 to 160": 1, "160 to 180": 1, "over 180": 4}, "percent_of_heat_by_branch": {"1": 19, "2": 20, "3": 14, "4": 5, "5": 7, "6": 1, "7 to 84": 33}, "modes_that_carry_the_most_heat": [{"branch": 3, "at": "q = (0, 1/13, 0)", "equivalent_wavevectors": 2, "frequency_cm-1": 35, "speed_km_per_s": 5.3, "lifetime_ps": 27, "percent_of_heat": 5.2}, {"branch": 3, "at": "q = (1/5, 1/13, 0)", "equivalent_wavevectors": 4, "frequency_cm-1": 43, "speed_km_per_s": 5.0, "lifetime_ps": 11, "percent_of_heat": 3.1}, {"branch": 2, "at": "q = (1/5, 1/13, 1/3)", "equivalent_wavevectors": 8, "frequency_cm-1": 32, "speed_km_per_s": 2.8, "lifetime_ps": 18, "percent_of_heat": 3.1}, {"branch": 2, "at": "q = (0, 1/13, 1/3)", "equivalent_wavevectors": 4, "frequency_cm-1": 29, "speed_km_per_s": 2.7, "lifetime_ps": 29, "percent_of_heat": 2.9}, {"branch": 5, "at": "q = (0, 1/13, 1/3)", "equivalent_wavevectors": 4, "frequency_cm-1": 54, "speed_km_per_s": 4.9, "lifetime_ps": 7.3, "percent_of_heat": 2.3}, {"branch": 3, "at": "q = (1/5, 0, 0)", "equivalent_wavevectors": 2, "frequency_cm-1": 27, "speed_km_per_s": 4.8, "lifetime_ps": 18, "percent_of_heat": 2.3}, {"branch": 5, "at": "q = (1/5, 0, 1/3)", "equivalent_wavevectors": 4, "frequency_cm-1": 48, "speed_km_per_s": 4.0, "lifetime_ps": 9.9, "percent_of_heat": 2.2}, {"branch": 1, "at": "q = (1/5, 1/13, 0)", "equivalent_wavevectors": 4, "frequency_cm-1": 24, "speed_km_per_s": 2.8, "lifetime_ps": 22, "percent_of_heat": 2.0}], "heat_capacity_weighted_anharmonic_linewidth_percent_of_frequency": 3.3, "cubic_forces_at_classical_thermal_displacements_percent_of_harmonic": 25, "four_phonon_percent_of_heat_carrying_phonons_scattering": 8, "tunnelling_percent_of_conductivity": 14}, "ground_state": {"method": "r²SCAN+rVV10", "program": "dft", "energy_above_hull_meV_per_atom": 0, "magnetic_order": "none"}, "notes_on_the_results": {"notes": ["The conductivity would be 8% higher without four-phonon scattering, and 1% lower in the relaxation-time approximation.", "Our own correction for the longest sound waves, which phono3py's mesh samples poorly, gives 13% of the conductivity.", "Tunnelling isn't calculated again for the mean values without four-phonon scattering, with one isotope of each element and in grains, but is held at 0.26 W/(m K).", "By the fitted force constants, the lowest optical mode at Γ is 51 cm⁻¹, moving the atoms mostly along a, with 42% of its kinetic energy on Y (27% on Y1 and 14% on Y2), 35% on Ba and 23% on S; and the lowest mode of the waves that double the cell, at q = (0, 0, 1/2), is 29 cm⁻¹, moving the atoms mostly along a, with 40% of its kinetic energy on Y (22% on Y1 and 18% on Y2), 33% on Ba and 27% on S. Under 40 cm⁻¹ the fit can be off by tens of cm⁻¹, and can hide a weak instability.", "A separate calculation of its harmonic spectrum, by frozen waves, found no imaginary mode at its own wavevectors."]}, "run_times": {"this_property": ["Drawing of randomly displaced supercells: 2 s on 4 vCPUs (Intel Xeon).", "r²SCAN+rVV10 single point, 54 runs: from 15 s (112 atoms, 2 k-points) to 84 s (140 atoms, 2×2×2 k-mesh) on 16 vCPUs (AMD EPYC), summing to 29 min.", "r²SCAN DFPT permittivity and Born charges with their ground state (28 atoms, 24 k-points, further k-points of its own for the field's response): 65 s on 16 vCPUs (AMD EPYC).", "phono3py and FourPhonon, phonon Boltzmann transport with three-phonon scattering and randomly sampled four-phonon processes, after a fit of force constants to given forces (28 atoms, 195 three-phonon q-points): 6.5 min on 16 vCPUs (Intel Xeon).", "Together these used 9.7 vCPU-hours."]}}